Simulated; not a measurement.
{"formula": "K2ZnGe2O6", "space_group": "C222_1", "property": "relaxed structure and formation energy", "method": {"name": "r²SCAN", "program": "dft", "known_error": "On oxides and halides in our tests, it missed measured formation enthalpies by 0.07 eV per atom and volumes by 1% on average. Its competing phases and elements may have used one too. Put on one zero, their energies agreed within 0.13 meV per atom in nine of ten, but about one magnetic run in fifty ended in another state."}, "notes": ["A learned potential took the relaxation's first steps, and DFT finished it. No distortion of lower symmetry was looked for, except any that an order of spins or orbitals brings, so the crystal may be unstable against one.", "The hull is built from a list of measured and predicted phases of these elements, in the same method. Most of those were relaxed by a learned potential and then loosely by DFT, which in a few left the potential's cell as it was.", "A label such as O1 counts that element's sites, in the structure's order.", "The formation energy is relative to bcc K, hcp Zn, diamond Ge and O₂ molecules.", "Our list of phases has no other structure of this formula, so none was compared.", "The gap in r²SCAN is typically 20 to 30% too narrow, by our tests."], "values": {"formation_energy_eV_per_atom": -1.905, "energy_above_hull_meV_per_atom": 0, "cohesive_energy_eV_per_atom": 4.45, "band_gap_eV": 3.6, "gap_is_direct": true, "least_direct_gap_eV": 3.6, "density_g_per_cm3": 3.78, "volume_Å3_per_atom": 15.38, "magnetic_order": "none", "dimensions_of_bonding": 3, "is_polar": false, "nearest_neighbours_Å": {"Ge–O": 1.73, "Zn–O": 1.94, "K–O": 2.69}, "neighbours": {"K": "9 O at 2.69 to 3.37 Å, 1 Zn at 3.35 Å and 2 Ge at 3.37 Å [2 more O at 3.95 to 3.99 Å]", "Zn": "4 O (2 at 1.94 and 2 at 1.97 Å) [ZnO₄ tetrahedron, angles 105 to 113°]", "Ge": "4 O at 1.73 to 1.80 Å [GeO₄ tetrahedron, angles 103 to 115°]", "O1": "2 Ge at 1.80 Å (114° apart) and 4 K (2 at 3.15 and 2 at 3.37 Å)", "O2": "2 Ge at 1.77 Å (125° apart) and 2 K at 3.19 Å", "O3 and O4": "1 Ge at 1.73 to 1.74 Å, 1 Zn at 1.94 to 1.97 Å (Ge–O–Zn 122 to 123°) and 3 K at 2.69 to 3.18 Å"}, "shortest_distances_of_other_pairs_Å": {"Ge–Ge": 3.02, "Zn–Ge": 3.22, "K–K": 3.79}, "lowest_mixture_of_other_formulas": [{"formula": "K2ZnGeO4", "space_group": "Pca2_1", "share_of_atoms": 0.519, "formation_energy_eV_per_atom": -1.882, "structure_is_from": "the Materials Project"}, {"formula": "K2Ge4O9", "space_group": "P-3c1", "share_of_atoms": 0.39, "formation_energy_eV_per_atom": -1.929}, {"formula": "Zn2GeO4", "space_group": "P4_122", "share_of_atoms": 0.091, "formation_energy_eV_per_atom": -1.753, "structure_is_from": "Alexandria"}], "energy_above_that_mixture_meV_per_atom": -17}, "structure": {"cell": {"a": 6.376, "b": 9.806, "c": 10.825}, "sites": [["K", "8c", 0.111, 0.1739, 0.0764], ["Zn", "4b", 0, 0.7989, 0.25], ["Ge", "8c", 0.1596, 0.4907, 0.8606], ["O", "4a", 0.5057, 0, 0], ["O", "4b", 0, 0.426, 0.25], ["O", "8c", 0.1199, 0.0918, 0.6178], ["O", "8c", 0.2121, 0.3232, 0.8224]], "relaxed_in": "r²SCAN", "before_relaxation": {"source": "a calculated one from the Materials Project", "space_group": "C222_1", "cell": {"a": 6.511, "b": 9.906, "c": 11.065}, "sites": [["K", "8c", 0.107, 0.1767, 0.073], ["Zn", "4b", 0, 0.8088, 0.25], ["Ge", "8c", 0.1561, 0.4819, 0.8623], ["O", "4a", 0.503, 0, 0], ["O", "4b", 0, 0.4379, 0.25], ["O", "8c", 0.123, 0.0817, 0.6198], ["O", "8c", 0.2041, 0.3115, 0.8323]]}}, "notes_on_the_results": {"notes": ["Through its 4 O, Zn shares corners with 4 Ge. Through its 4 O, Ge shares corners with 2 Zn and 2 Ge (Ge–O–Ge 114 to 125°). That count leaves out K.", "The Zn₂GeO₄ in the mixture lies 8 meV per atom below a measured form, which is in space group R-3 (COD 9014631).", "The relaxed crystal is itself among the listed phases, one from the Materials Project, and the Materials Project or the COD lists a sample in its space group.", "No moments survive from a start with parallel spins.", "The band gap is direct, at Γ."]}, "run_times": {"relaxation_and_ground_state": ["The learned potential PET-MAD, first guess at the structure, which DFT may not use (22 atoms): 13 s on 4 vCPUs (AMD EPYC).", "r²SCAN single point, 2 runs (22 atoms): 31 s (32 k-points, spin-polarised) and 59 s (120 k-points) on 4 vCPUs (AMD EPYC).", "r²SCAN relaxation (22 atoms, 32 k-points, 5 steps): 10 s on 16 vCPUs (AMD EPYC).", "r²SCAN single point with band energies (22 atoms, 32 k-points, bands at 56 k-points): 19 s on 16 vCPUs (AMD EPYC).", "r²SCAN single point with band energies (22 atoms, 32 k-points, bands at 4 k-points): 19 s on 4 vCPUs (AMD EPYC).", "Together these used 16 vCPU-minutes."]}}